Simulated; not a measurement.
{"reaction": "[Ni(H₂O)₆]²⁺ + C₂H₃N₃ ⇌ [Ni(C₂H₃N₃)(H₂O)₅]²⁺ + H₂O", "what": "Binding of C₂H₃N₃, to give Ni(II) with 1 × 1,2,4-triazole, at a net charge of +2", "ligand": {"name": "1,2,4-triazole", "as_a_neutral_molecule": "C₂H₃N₃", "SMILES_without_its_movable_protons,_and_with_its_donors_numbered": "c1[n:3]c[n-:1][n:2]1"}, "about": "An equilibrium in water at 25 °C and infinite dilution, of the sort that decides what wet etches, cleans and polishes dissolve and keep in solution. A complex here has one central atom, and is given in its lowest form found, with whatever number of bound waters that has. Ions and ligands are crossed to fill series, so many of these species would really precipitate, polymerise or react further, or form too slowly to be seen, and none of that is considered.", "series": ["Binding of C₂H₃N₃, to give M(II) with 1 × 1,2,4-triazole, at a net charge of +2", "Binding of L, with a charge of 0, to give Ni(II) with 1 × L, at a net charge of +2", "Binding of C₂H₃N₃, to give Ni(II) with n × 1,2,4-triazole, at a net charge of +2"], "method": {"solvent": "There are two models of the water, both inside a continuum. The fuller one gives each solute 12 explicit outer waters, beyond any that are bound to its centre. The other has no outer waters. The continuum has no hydrogen bonds, and hydrates small or highly charged ions too weakly, so without outer waters a reaction that neutralises charge is often too favourable by many powers of ten.", "structures": "The learned potential OrbMol-v2, with a cheap continuum and corrections from DFT, searched the number of bound waters, the donors, the protons' places, the shape and the conformation. The lowest forms were then relaxed in B3LYP-D4 by PySCF, in C-PCM water with SMD's radii, with def2-SVP on H to F, def2-TZVP on heavier atoms (less the main groups' f functions), and diffuse functions on N, chalcogens and halogens. They were ranked by their free energy in ωB97M-V, the main method, less 8 kJ/mol for each bound water, which is our estimate of its gain from outer waters. The lowest was given outer waters, as were any close second and any likely form with one or two more bound waters, which may last only among outer ones. The lowest of those was then taken, by that method and the potential's vibrations, or by DFT's own where those were in doubt. It's used in every method. The model with no outer waters uses the form from which that cluster was begun, which needn't be its own lowest. Except under its clusters, a species is described below as it is with no outer waters.", "outer_waters": "The learned potential searched about 250 arrangements of the outer waters on that form, and B3LYP-D4 relaxed the whole of the likeliest cluster in which the solute keeps its protons and ligands. Its vibrations are from one-sided differences of DFT's forces, less the potential's estimate of their anharmonic error. A solute X has the chemical potential of X(H₂O)₁₂, less that of (H₂O)₁₂ at a twelfth of the liquid's concentration. One minimum so stands for the liquid's many arrangements. Bound waters may come off as it relaxes, which leaves more than 12 outer ones, and those further ones are subtracted at water's own chemical potential. The solute's conformation isn't searched again among the waters, so it may keep an inner hydrogen bond that they would really open. A free ligand, or an ion with only water's ligands, usually has the mean of two or three independent searches. Any CCSD(T) value with outer waters is ωB97M-V's, plus what CCSD(T) changes in the reaction without them, in which each proton is for this counted as H₃O⁺ less H₂O. There is none if a species has another form among the waters.", "free_energies": "All methods share the terms for nuclear motion: a rigid rotor with B3LYP-D4's unscaled harmonic vibrations, from differences of its forces, with Grimme's free-rotor entropy for modes under about 100 cm⁻¹. Small imaginary wavenumbers, which waters' nearly free turns often give, count as real. The terms include the spin's multiplicity and the symmetry number, which for a complex and its clusters is that of its donors on the nearest ideal polyhedron, halved if it's chiral and its ligand isn't. A linear complex has the whole molecule's, if that is larger. Other forms, conformers and orbital degeneracy aren't counted. Solutes are at 1 mol/L, and water is the pure liquid.", "energies": "Final energies are single points by PySCF, in the def2-TZVPD basis with density fitting, in SMD's continuum of water at 25 °C, with SMD18's radii for Br and I and at least 2 Å for each metal. Elements past Kr have def2's scalar-relativistic core potentials, and there is no other relativity, no spin–orbit coupling and no counterpoise correction. The second continuum is C-PCM, with 1.2 times the van der Waals radii (1.32 Å for H, and at least 2.4 Å for metals) and no surface tensions. The values in a vacuum are on the same structures. There most ions with two or more negative charges don't bind their last electrons, which only the basis holds in. Open shells are unrestricted. Several fillings of the centre's open shell were tried where its levels lie close. ", "water": "With outer waters, a water molecule's chemical potential is the step from (H₂O)₁₂ to (H₂O)₁₃, by the means of about 16 searches of each. Without them, it's that of one molecule in the continuum, at 55.34 mol/L.", "properties": "Charges, spins and Wiberg's bond orders are of ωB97M-V's orbitals in SMD, in intrinsic atomic orbitals that are built on the free atoms' Hartree–Fock orbitals. The frontier levels are that calculation's too, where the lowest empty one is often a diffuse state, and the dipole is about the centre of mass.", "tests": "Of 464 species that were searched again with twice the starts, 13 came out over 14 kJ/mol lower with outer waters, which is 2.5 powers of ten in a constant, and 13 as much higher. The largest fall was 25 kJ/mol. Of 925 searches of outer waters on ions that had several, 1 ended over 25 kJ/mol above their middle one, or the lower of two. Such a stray is left out, but wouldn't be noticed in a complex with a ligand, which nearly always has only one. In 189 reactions with no outer waters, ωB97M-V/def2-QZVPPD was 2.9 kJ/mol from the main method on average (4.2% of their free energies' mean size). In 189 reactions with no outer waters, ωB97M-V by Psi4 was 0.9 kJ/mol from the main method on average (1.3% of their free energies' mean size).", "runs": "The runs below include those on rival forms, whose warnings needn't apply to the forms that are used."}, "results": [{"model": "with 12 outer waters", "equation": "[Ni(H₂O)₆]²⁺ + C₂H₃N₃ ⇌ [Ni(C₂H₃N₃)(H₂O)₅]²⁺ + H₂O", "known_error": "Against 553 binding constants that were measured, or follow from measured constants, ωB97M-V's values with 12 outer waters were 2.5 powers of ten off on average (50% of their mean size), with a mean error of +1.8. The other methods' average misses were: PBE0-D3(BJ) 3.3, r²SCAN-D4 2.9, CCSD(T) 2.5 (on 131). Between like-charged cases that differ only in the ion or the ligand, the 2741 changes were off by 67% of their measured mean size, and 92% of the 1754 of a power of ten or more had the right sign. Within one oxidation state, the 2708 changes were off by 67% of their measured mean size, and 92% of the 1736 of a power of ten or more had the right sign. The check of ωB97M-V, whose marks were 2 powers of ten, 50% and 85%, was missed. For the 270 with a ligand that we class, like this one, as binding by one donor, the mean error was +0.3, with a standard deviation of 1.9. For the 78 with this case's charges, the mean error was +2.4, with a standard deviation of 1.8. For the 43 with this ion, the mean error was +3.4, with a standard deviation of 2.5. Too few have this ligand to give an error for those.", "scatter": "Independent searches of one solute's outer waters scatter by about 6 kJ/mol, which here is a standard deviation of about 1.3 in the value.", "log₁₀ K of binding": {"ωB97M-V": 4.0, "PBE0-D3(BJ)": 4.7, "r²SCAN-D4": 4.7}, "agreement": "The 3 methods agree in sign, and span 0.7, or 18% of ωB97M-V's value. They share the structures and the model of the water, whose errors aren't in that spread."}, {"model": "with no outer waters", "equation": "[Ni(H₂O)₆]²⁺ + C₂H₃N₃ ⇌ [Ni(C₂H₃N₃)(H₂O)₅]²⁺ + H₂O", "known_error": "Against 553 binding constants that were measured, or follow from measured constants, ωB97M-V's values with no outer waters were 9.3 powers of ten off on average (185% of their mean size), with a mean error of +9.3. The other methods' average misses were: PBE0-D3(BJ) 10.0, r²SCAN-D4 10.1, LC-ωPBE-D3(BJ) 10.4, CCSD(T) 9.1 (on 188). Between like-charged cases that differ only in the ion or the ligand, the 2741 changes were off by 121% of their measured mean size, and 93% of the 1754 of a power of ten or more had the right sign. Within one oxidation state, the 2708 changes were off by 120% of their measured mean size, and 93% of the 1736 of a power of ten or more had the right sign. The check of ωB97M-V, whose marks were 2 powers of ten, 50% and 85%, was missed. For the 270 with a ligand that we class, like this one, as binding by one donor, the mean error was +6.9, with a standard deviation of 5.1. For the 78 with this case's charges, the mean error was +4.3, with a standard deviation of 3.5. For the 43 with this ion, the mean error was +9.3, with a standard deviation of 5.4. Too few have this ligand to give an error for those.", "log₁₀ K of binding": {"ωB97M-V": 1.6, "PBE0-D3(BJ)": 2.3, "r²SCAN-D4": 2.0, "LC-ωPBE-D3(BJ)": 3.0}, "agreement": "The 4 methods agree in sign, and span 1.4, or 88% of ωB97M-V's value. They share the structures and the model of the water, whose errors aren't in that spread.", "in_another_continuum": {"ωB97M-V in C-PCM": 4.3}}], "free_energy's_parts_kJ_per_mol": {"ωB97M-V energy in a vacuum": -146.6, "ωB97M-V SMD solvation": 119.8, "B3LYP-D4 nuclear motion, with spin and symmetry": 17.5, "total with no outer waters": -9.4, "ωB97M-V change to the model with outer waters": -13.3, "total with 12 outer waters": -22.8}, "species": [{"species": "[Ni(H₂O)₆]²⁺", "spin": "triplet", "spins_tried": ["triplet"], "ωB97M-V_⟨S²⟩": 2.003, "coordination_number": 6, "shape": "octahedral", "bonds_to_the_centre": [{"donor": "H₂O", "B3LYP-D4_lengths_Å": [2.083, 2.084, 2.085, 2.086, 2.086, 2.088], "ωB97M-V_bond_orders": [0.17, 0.17, 0.17, 0.17, 0.17, 0.16]}], "ωB97M-V_charges_e": {"Ni": 1.42, "H₂O, on average": 0.1}, "ωB97M-V_spin_on_the_centre": 1.78, "most_positive_proton": {"on": "O", "ωB97M-V_charge_e": 0.436, "B3LYP-D4_bond_length_Å": 0.972}, "ωB97M-V_levels_eV": {"highest filled": -11.33, "lowest empty": 0.349}, "ωB97M-V_dipole_D": 3.65, "ωB97M-V_SMD_solvation_energy_kJ_per_mol": -916.6, "B3LYP-D4_zero_point_energy_kJ_per_mol": 390.5, "B3LYP-D4_symmetric_stretch_of_the_bonds_to_the_centre_cm⁻¹": 361, "symmetry_number": 24, "searched": {"relaxations by the learned potential": 264, "constitutions ranked by DFT": 7, "forms that DFT began to relax": 5}, "its_clusters_with_outer_waters": [{"hydrogen_bonds_given_to_the_outer_waters": 12, "hydrogen_bonds_taken_from_them": 6, "ωB97M-V_charge_on_them_e": 0.51, "B3LYP-D4_bonds_to_the_centre_Å": {"H₂O": [2.1, 2.103, 2.104, 2.112, 2.113, 2.114]}, "ωB97M-V_chemical_potential_less_that_with_no_outer_waters_kJ_per_mol": -19.2}, {"hydrogen_bonds_given_to_the_outer_waters": 12, "hydrogen_bonds_taken_from_them": 5, "ωB97M-V_charge_on_them_e": 0.55, "B3LYP-D4_bonds_to_the_centre_Å": {"H₂O": [2.098, 2.099, 2.101, 2.102, 2.119, 2.124]}, "ωB97M-V_chemical_potential_less_that_with_no_outer_waters_kJ_per_mol": -19.9}, {"hydrogen_bonds_given_to_the_outer_waters": 12, "hydrogen_bonds_taken_from_them": 5, "ωB97M-V_charge_on_them_e": 0.56, "B3LYP-D4_bonds_to_the_centre_Å": {"H₂O": [2.079, 2.094, 2.108, 2.108, 2.121, 2.14]}, "ωB97M-V_chemical_potential_less_that_with_no_outer_waters_kJ_per_mol": -19.3}]}, {"species": "C₂H₃N₃", "spin": "singlet", "the_ligands'_movable_protons_are_on": {"ring N (like atom 1)": 1}, "most_positive_proton": {"on": "N", "ωB97M-V_charge_e": 0.378, "B3LYP-D4_bond_length_Å": 1.02}, "ωB97M-V_most_negative_donor's_charge_e": -0.51, "ωB97M-V_levels_eV": {"highest filled": -10.079, "lowest empty": 1.347}, "ωB97M-V_dipole_D": 4.02, "ωB97M-V_SMD_solvation_energy_kJ_per_mol": -46.5, "B3LYP-D4_zero_point_energy_kJ_per_mol": 157.5, "symmetry_number": 1, "searched": {"relaxations by the learned potential": 132, "constitutions ranked by DFT": 2, "forms that DFT began to relax": 2}, "its_clusters_with_outer_waters": [{"hydrogen_bonds_given_to_the_outer_waters": 1, "hydrogen_bonds_taken_from_them": 3, "ωB97M-V_charge_on_them_e": -0.1, "ωB97M-V_chemical_potential_less_that_with_no_outer_waters_kJ_per_mol": 20.5}, {"hydrogen_bonds_given_to_the_outer_waters": 1, "hydrogen_bonds_taken_from_them": 3, "ωB97M-V_charge_on_them_e": -0.1, "ωB97M-V_chemical_potential_less_that_with_no_outer_waters_kJ_per_mol": 21.4}, {"hydrogen_bonds_given_to_the_outer_waters": 1, "hydrogen_bonds_taken_from_them": 2, "ωB97M-V_charge_on_them_e": -0.1, "ωB97M-V_chemical_potential_less_that_with_no_outer_waters_kJ_per_mol": 20.8}]}, {"species": "[Ni(C₂H₃N₃)(H₂O)₅]²⁺", "spin": "triplet", "spins_tried": ["triplet"], "ωB97M-V_⟨S²⟩": 2.003, "coordination_number": 6, "shape": "octahedral", "opposite_each_other": ["H₂O and H₂O", "H₂O and H₂O", "H₂O and ring N (like atom 1) of C₂H₃N₃"], "bonds_to_the_centre": [{"donor": "ring N (like atom 1) of C₂H₃N₃", "B3LYP-D4_lengths_Å": [2.047], "ωB97M-V_bond_orders": [0.23]}, {"donor": "H₂O", "B3LYP-D4_lengths_Å": [2.099, 2.1, 2.101, 2.102, 2.104], "ωB97M-V_bond_orders": [0.16, 0.16, 0.16, 0.16, 0.16]}], "ωB97M-V_charges_e": {"Ni": 1.39, "C₂H₃N₃": 0.19, "H₂O, on average": 0.08}, "ωB97M-V_spin_on_the_centre": 1.77, "the_ligands'_movable_protons_are_on": {"ring N (like atom 3)": 1}, "most_positive_proton": {"on": "O", "ωB97M-V_charge_e": 0.435, "B3LYP-D4_bond_length_Å": 0.971}, "ωB97M-V_levels_eV": {"highest filled": -10.583, "lowest empty": 0.437}, "ωB97M-V_dipole_D": 4.24, "ωB97M-V_SMD_solvation_energy_kJ_per_mol": -812.5, "B3LYP-D4_zero_point_energy_kJ_per_mol": 489.1, "symmetry_number": 4, "searched": {"relaxations by the learned potential": 528, "constitutions ranked by DFT": 43, "forms that DFT began to relax": 10}, "other_forms": [{"form": "[Ni(C₂H₃N₃)(H₂O)₅]²⁺", "spin": "triplet", "shape": "octahedral", "donors": {"ring N (like atom 3) of C₂H₃N₃": 1, "H₂O": 5}, "the_ligands'_movable_protons_are_on": {"ring N (like atom 1)": 1}, "free_energy_above_it_with_no_outer_waters_kJ_per_mol": {"ωB97M-V": -4.3, "PBE0-D3(BJ)": -3.1, "r²SCAN-D4": -1.0, "LC-ωPBE-D3(BJ)": -3.7}}], "B3LYP-D4_harmonic_wavenumbers_cm⁻¹": "41 45 60 94 96 108 123 128 135 143 151 156 178 184 197 221 230 270 309 335 338 349 355 446 453 470 487 565 580 595 606 612 629 695 703 799 881 905 981 990 1076 1123 1151 1229 1348 1443 1547 1569 1583 1586 1587 1588 1589 3287 3297 3475 3578 3746 3747 3748 3750 3794 3819 3820 3820 3822", "B3LYP-D4_atoms_Å": "Ni 0.000 0.000 0.000; C 1.534 3.642 -1.064; N 2.621 3.256 -0.342; C 2.346 2.019 0.130; N 1.148 1.670 -0.288; N 0.631 2.691 -1.042; H 1.448 4.599 -1.574; H 3.012 1.423 0.750; O -0.840 0.735 1.783; O -1.260 -1.673 0.149; O 0.816 -0.917 -1.706; O 1.479 -0.912 1.177; O -1.508 0.994 -1.073; H 3.476 3.792 -0.186; H -1.565 1.361 1.621; H -0.207 1.221 2.336; H -0.783 -2.510 0.280; H -1.879 -1.616 0.896; H 1.117 -0.294 -2.388; H 0.206 -1.520 -2.163; H 1.124 -1.441 1.910; H 2.046 -1.520 0.675; H -1.774 0.540 -1.888; H -1.054 1.820 -1.359", "forms_compared_with_outer_waters": {"about": "Each is from its own search, and as DFT left it. Their free energies are by ωB97M-V and the learned potential's vibrations, and are unsure by about 10 kJ/mol. ", "forms": [{"form": "[Ni(C₂H₃N₃)(H₂O)₅]²⁺", "spin": "triplet", "shape": "octahedral", "donors": {"ring N (like atom 1) of C₂H₃N₃": 1, "H₂O": 5}, "the_ligands'_movable_protons_are_on": {"ring N (like atom 3)": 1}, "free_energy_kJ_per_mol": 0}, {"form": "[Ni(C₂H₃N₃)(H₂O)₅]²⁺", "spin": "triplet", "shape": "octahedral", "donors": {"ring N (like atom 3) of C₂H₃N₃": 1, "H₂O": 5}, "the_ligands'_movable_protons_are_on": {"ring N (like atom 1)": 1}, "free_energy_kJ_per_mol": 2}]}, "its_clusters_with_outer_waters": [{"hydrogen_bonds_given_to_the_outer_waters": 10, "hydrogen_bonds_taken_from_them": 6, "ωB97M-V_charge_on_them_e": 0.44, "B3LYP-D4_bonds_to_the_centre_Å": {"ring N (like atom 1) of C₂H₃N₃": [2.054], "H₂O": [2.096, 2.109, 2.119, 2.132, 2.137]}, "ωB97M-V_chemical_potential_less_that_with_no_outer_waters_kJ_per_mol": -20.9}], "the_first_cluster's_B3LYP-D4_atoms_Å": "Ni 0.000 0.000 0.000; C 1.663 3.253 -1.886; N 2.763 2.945 -1.154; C 2.446 1.830 -0.458; N 1.214 1.476 -0.754; N 0.711 2.374 -1.659; H 1.596 4.103 -2.562; H 3.107 1.319 0.237; O -0.173 1.140 1.765; O -1.341 -1.440 0.724; O 0.283 -1.125 -1.795; O 1.639 -1.050 0.838; O -1.630 1.050 -0.886; H 3.673 3.460 -1.134; H -0.733 0.804 2.506; H -0.474 2.073 1.607; H -0.888 -2.010 1.391; H -2.127 -1.037 1.194; H 0.159 -0.543 -2.590; H -0.413 -1.816 -1.873; H 1.306 -1.811 1.370; H 2.206 -1.429 0.122; H -2.091 0.542 -1.607; H -1.168 1.784 -1.343; O -1.988 -2.649 -1.624; H -1.906 -2.388 -0.675; H -2.178 -3.598 -1.644; O -1.156 3.639 1.397; H -2.061 3.308 1.198; H -0.846 4.033 0.566; O 5.157 4.343 -1.146; H 5.414 4.686 -0.275; H 5.918 3.815 -1.436; O 2.888 -1.876 -1.432; H 3.051 -2.826 -1.541; H 1.975 -1.726 -1.771; O -1.508 0.241 4.023; H -0.742 -0.283 4.365; H -1.653 0.950 4.667; O 2.256 0.583 3.028; H 1.448 1.033 2.697; H 2.411 -0.050 2.297; O -2.757 -0.349 -2.889; H -2.643 -1.267 -2.548; H -3.702 -0.239 -3.072; O 0.285 -2.779 2.455; H 0.455 -2.332 3.321; H 0.396 -3.731 2.601; O 0.780 -1.138 4.564; H 1.420 -0.516 4.127; H 1.155 -1.363 5.429; O -0.253 0.573 -3.856; H -0.071 1.370 -3.321; H -1.208 0.398 -3.729; O -3.432 2.144 0.827; H -4.230 2.477 0.390; H -2.871 1.755 0.110; O -3.379 -0.363 2.080; H -3.524 0.527 1.686; H -2.836 -0.187 2.879"}], "run_times": ["a search by a learned potential (OrbMol-v2, with a cheap continuum), with single points by B3LYP-D4 in C-PCM water in PySCF, 4 runs (3 to 24 atoms): 18 to 566 s each on 8 vCPUs (AMD EPYC, Intel Xeon).", "relaxation of the likeliest forms by B3LYP-D4 in C-PCM water, in PySCF (19 atoms): 481 s on 8 vCPUs (AMD EPYC).", "a search by a learned potential (OrbMol-v2, with a cheap continuum), with single points and forces by B3LYP-D4 in C-PCM water in PySCF, 3 runs (19 to 24 atoms): 189 to 1,136 s each on 8 vCPUs (AMD EPYC, Intel Xeon).", "relaxation of the likeliest forms by B3LYP-D4 in C-PCM water, in PySCF, 2 runs (3 to 8 atoms): 17 to 44 s each on 4 vCPUs (AMD EPYC).", "vibrations by B3LYP-D4 in C-PCM water, in PySCF, 2 runs (3 to 8 atoms): 5 to 62 s each on 4 vCPUs (AMD EPYC).", "def2-TZVPD single points in PySCF, in four functionals in SMD water, and in ωB97M-V also in C-PCM and a vacuum, 10 runs (3 to 24 atoms): 11 to 1,333 s each on 4 vCPUs (AMD EPYC).", "vibrations by B3LYP-D4 in C-PCM water, in PySCF, 3 runs (19 to 24 atoms): 258 to 1,198 s each on 16 vCPUs (AMD EPYC, Intel Xeon).", "a search of outer waters by a learned potential (OrbMol-v2, with a cheap continuum), 8 runs (44 to 60 atoms): 633 to 1,269 s each on 32 vCPUs (AMD EPYC, Intel Xeon).", "relaxation with outer waters by B3LYP-D4 in C-PCM water, in PySCF, 6 runs (44 to 55 atoms): 395 to 1,260 s each on 16 vCPUs (AMD EPYC, Intel Xeon).", "vibrations with outer waters by B3LYP-D4 in C-PCM water, in PySCF, 16 runs (44 to 60 atoms): 1,163 to 3,862 s each on 32 vCPUs (AMD EPYC, Intel Xeon).", "def2-TZVPD single points in PySCF, in three functionals in SMD water, 6 runs (44 to 55 atoms): 509 to 1,486 s each on 16 vCPUs (AMD EPYC, Intel Xeon).", "relaxation of the likeliest forms by B3LYP-D4 in C-PCM water, in PySCF, 2 runs (24 atoms): 162 to 880 s each on 16 vCPUs (AMD EPYC).", "relaxation with outer waters by B3LYP-D4 in C-PCM water, in PySCF, 2 runs (60 atoms): 1,278 to 1,502 s each on 32 vCPUs (AMD EPYC, Intel Xeon).", "def2-TZVPD single points in PySCF, in three functionals in SMD water, 2 runs (60 atoms): 1,233 to 1,466 s each on 32 vCPUs (AMD EPYC)."]}